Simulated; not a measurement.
{"formula": "InPSe2S2", "space_group": "C2", "property": "electronic permittivity and Born charges", "method": {"name": "HSE06 perturbation theory, with the ions held, on the structure from r²SCAN+rVV10", "program": "dft", "known_error": "In our tests of HSE06 on 19 crystals without moments, the electronic permittivity was typically 2% from the measured one, and at worst 35% too low."}, "notes": ["The indices and the reflectance, at normal incidence, hold well below the gap and above the vibrations, and the polarisability is by Clausius and Mossotti's relation. A single permittivity is a mean over directions, and the single index and the reflectance follow from the mean electronic permittivity. The principal indices are listed lowest first, and the birefringence is their spread.", "Tensors have x along a and y in the plane of a and b, and a Born tensor is that of the atom at its site's listed position, with a row for each direction of the field.", "The structure's stability wasn't tested in HSE06.", "The remaining notes are on the crystal's structure and ground state.", "The gap in r²SCAN+rVV10 is typically 20 to 30% too narrow, by our tests."], "structure": {"cell": {"a": 8.134, "b": 9.265, "c": 5.73, "beta": 133.88}, "sites": [["In", "2a", 0, 0, 0], ["P", "2b", 0, 0.2454, 0.5], ["Se", "4c", 0.1996, 0.3735, 0.4427], ["S", "4c", 0.2303, 0.1308, 0.9217]], "relaxed_in": "r²SCAN+rVV10", "starting_structure": "a calculated one from the Open Quantum Materials Database"}, "values": {"electronic_permittivity": 5.66, "refractive_index": 2.38, "principal_refractive_indices": [2.347, 2.386, 2.403], "birefringence": 0.057, "reflectance_below_the_gap": 0.166, "electronic_polarisability_Å3_per_formula_unit": 22.6, "electronic_permittivity_tensor": [[5.55, 0, -0.08], [0, 5.78, 0], [-0.08, 0, 5.65]], "born_charges_e": [{"site": "In", "mean": 3.01, "tensor": [[2.86, 0, 0.72], [0, 3.12, 0], [-0.76, 0, 3.05]]}, {"site": "P", "mean": 2.65, "tensor": [[2.48, 0, -1.03], [0, 2.89, 0], [1.16, 0, 2.56]]}, {"site": "Se", "mean": -1.2, "tensor": [[-1.25, -0.35, -0.31], [-0.34, -1.22, -0.46], [-0.41, -0.39, -1.14]]}, {"site": "S", "mean": -1.63, "tensor": [[-1.43, -0.31, 0.47], [-0.39, -1.79, 0.69], [0.21, 0.55, -1.66]]}]}, "ground_state": {"method": "r²SCAN+rVV10", "program": "dft", "energy_above_hull_meV_per_atom": 26, "magnetic_order": "none"}, "run_times": {"this_property": ["HSE06 single point (6 atoms, 3×3×3 k-mesh): 6 s on 16 vCPUs (AMD EPYC).", "HSE06 DFPT permittivity and Born charges with their ground state (6 atoms, 3×3×3 k-mesh, further k-points of its own for the field's response): 69 s on 16 vCPUs (Intel Xeon).", "Together these used 20 vCPU-minutes."]}}